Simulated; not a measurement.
{"formula": "AlW3O8", "space_group": "P-1", "property": "refractive index and optical absorption", "method": {"name": "r²SCAN+U by independent particles, moved to HSE06's gap, without excitons, local fields, phonons or spin–orbit coupling", "program": "dft", "known_error": "We have no test on magnets, and in our tests on 54 other crystals with direct gaps over 1.2 eV, it missed the refractive index measured below the gap by 3% on average."}, "notes": ["Those differ slightly, which adds to the error of any difference between the runs, and can by itself fail a check.", "In a magnet one shift for all transitions is crude, and those within an ion's own shell, which colour many such crystals, are missing. If p, d or f levels of W form a band edge, spin–orbit coupling mixes them, which can brighten a weak or forbidden transition, though not one that parity forbids, and can shrink the spread between polarisations.", "Spin–orbit coupling, which is left out, may change the gap and this spectrum.", "The onsets share the error of HSE06's gap. In our one test on a magnet of a 4d or 5d metal HSE06's gap was about 2 eV wider than the measured one, and in 44 magnetic insulators of 3d metals it missed by 0.7 eV on average.", "The remaining notes are on the crystal's structure and ground state.", "The gap in r²SCAN+U may be too narrow, but a U on Mo or W can also open a gap in a crystal that is really a metal.", "The magnetic orders were compared without spin–orbit coupling, which is strong on W, and can change which is lowest.", "r²SCAN+U can choose the wrong magnetic order, or give one to a crystal that really has none."], "caution": "Some of these results are doubtful; see the notes after them.", "values": {"refractive_index_at_long_wavelengths": 2.6, "electronic_permittivity": 6.75, "refractive_index_at_589_nm": 2.79, "refractive_index_at_589_nm_by_polarisation": {"at 23° from c": 2.53, "at 35° from b": 2.63, "at 32° from a": 3.17}, "birefringence_at_long_wavelengths": 0.251, "birefringence_at_589_nm": 0.637, "abbe_number": null, "onset_of_direct_absorption_at_1_per_μm_eV": 1.19, "onset_above_band_gap_eV": 0.35, "onset_of_direct_absorption_at_10_per_μm_eV": 2.08, "direct_absorption_at_589_nm_per_μm": 11, "efficiency_of_an_ideal_solar_cell_0.5_μm_thick_by_direct_absorption_percent": 21.1}, "structure": {"cell": {"a": 5.045, "b": 5.528, "c": 9.22, "alpha": 91.32, "beta": 88.79, "gamma": 94.09}, "sites": [["Al", "2i", 0.2584, 0.1575, 0.2521], ["W", "2i", 0.2199, 0.6427, 0.0018], ["W", "2i", 0.2342, 0.6356, 0.4982], ["W", "2i", 0.2681, 0.1343, 0.7516], ["O", "2i", 0.0703, 0.8752, 0.6392], ["O", "2i", 0.0863, 0.8877, 0.135], ["O", "2i", 0.0987, 0.3632, 0.6293], ["O", "2i", 0.1072, 0.3688, 0.1297], ["O", "2i", 0.4091, 0.3628, 0.8894], ["O", "2i", 0.4122, 0.3816, 0.3859], ["O", "2i", 0.4022, 0.8929, 0.3612], ["O", "2i", 0.42, 0.8616, 0.8545]], "relaxed_in": "r²SCAN+U (U = 3 eV on W)", "starting_structure": "a calculated one from the Alexandria database"}, "ground_state": {"method": "r²SCAN+U", "program": "dft", "energy_above_hull_meV_per_atom": 55, "magnetic_order": "antiferromagnetic"}, "notes_on_the_results": {"notes": ["Every transition is moved down by 0.30 eV, which makes the least direct gap 0.93 eV, as in HSE06. The band gap in HSE06 is 0.84 eV, and without phonons nothing is absorbed between the two.", "The transition across r²SCAN+U's least direct gap is forbidden or nearly so: its Kane energy 2|p|²/m is under 0.01 eV. The first transition at that point whose mean Kane energy is 1 eV or more lies 2.98 eV higher.", "Some polarisation reaches 1 per μm at 1.04 eV, and at 1.44 eV all of them do, a spread of 0.40 eV. The first polarisation lies at 41° from b and the last at 37° from c, 51° apart. In between, the strongest absorption falls back to 1.2 per μm, at 1.12 eV.", "Up to 8 eV, the mean ε₂, smoothed, has peaks of 2.9 at 2.3 eV, 6.5 at 4.5 eV and 4.6 at 5.7 eV.", "Light of 589 nm lies above the direct gap, so the index there is the real part of a complex one, which we haven't tested and which can change fast with the wavelength. The mean index doesn't rise from 656 nm to 486, where it is 2.80 and 2.57, so it has no Abbe number.", "Sunlight (AM1.5G) offers 52.5 mA/cm² above the band gap of 0.84 eV, of which a film 500 nm thick on a mirror, with no reflection at its front, absorbs 41.7 by direct transitions. With only the radiative loss of a perfect absorber with that gap, a film's efficiency would be 21.1%.", "HSE06 can hold up moments and open a false gap in a compound of a 4d or 5d metal that is really a metal, as many ruthenates and molybdates are.", "The remaining notes are on the crystal's structure and ground state.", "A U works against bonds between atoms of Mo or W, and favours moments in their place: in our tests with r²SCAN, it removed the pairs of MoO₂'s measured structure, and took the real La₂Mo₂O₇ from 9 to 67 meV per atom above the hull. This crystal has such bonds, so its energy above the hull is probably too high. Here such atoms have moments and lie near enough to bond, so those moments, the structure and any gap may be false."]}, "run_times": {"this_property": ["HSE06 single point with band energies (48 atoms, 16 k-points, bands at 5 k-points, spin-polarised): 94 s on 32 vCPUs (AMD EPYC).", "PBEsol+U single point, 2 runs (48 atoms, 6 k-points, spin-polarised): 12 to 24 s each on 4 vCPUs (Intel Xeon 6975P-C).", "PBEsol+U search for the lowest filling of the orbitals (48 atoms, 6 k-points, spin-polarised, light settings): 4.4 min on 4 vCPUs (AMD EPYC 9R45).", "HSE06 single point with band energies (48 atoms, 16 k-points, bands at 5 k-points, spin-polarised): 8.7 min on 32 vCPUs (AMD EPYC).", "r²SCAN+U single point with independent-particle optics, 2 runs (48 atoms, 80 k-points, spin-polarised): 5.5 min (1 k-point for the optics, 119 empty bands) and 96 min (181 empty bands) on 16 vCPUs (AMD EPYC).", "Together these used 33 vCPU-hours."]}}